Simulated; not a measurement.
{"formula": "Pb6O(BO3)3F", "space_group": "Pbcm", "property": "Bader charges", "method": {"name": "r²SCAN, with Bader's analysis of the density", "program": "our DFT code", "known_error": "In our tests on over 100 crystals, our DFT code's and VASP's mean charges of an element differed by 0.01 e in the median, and by about 0.3 e at most, in perchlorates, where our DFT code's match a calculation with all the electrons."}, "notes": ["Sites are numbered by element in the order of the structure's list, and are given only where an element's atoms differ by 0.05 e or more.", "A Bader charge is not an oxidation state: in a salt it's usually smaller, and in an alloy it also counts how the atoms share the space.", "Our own script averages the atoms' charges, and gives any maximum of the density on a bond between two like atoms of a non-metal or metalloid to those atoms.", "The values leave out spin–orbit coupling.", "The remaining notes are on the crystal's structure and ground state.", "The gap in r²SCAN is typically 20 to 30% too narrow, by our tests.", "With spin–orbit coupling a gap in r²SCAN is usually too narrow, so it needn't be nearer the real one than the gap without."], "caution": "The crystal's structure or ground state is in some doubt; see the notes after the results.", "structure": {"cell": {"a": 6.888, "b": 17.216, "c": 11.132}, "sites": [["Pb", "4d", 0.0702, 0.0297, 0.25], ["Pb", "4d", 0.4151, 0.4366, 0.25], ["Pb", "8e", 0.0103, 0.1645, 0.5894], ["Pb", "8e", 0.4678, 0.6551, 0.0624], ["B", "4d", 0.3069, 0.2263, 0.25], ["B", "8e", 0.2779, 0.0053, 0.5032], ["O", "4d", 0.085, 0.4107, 0.25], ["O", "4d", 0.4065, 0.1537, 0.25], ["O", "8e", 0.2302, 0.5349, 0.5984], ["O", "8e", 0.2785, 0.0859, 0.5066], ["O", "8e", 0.2716, 0.2421, 0.6402], ["O", "8e", 0.3279, 0.5333, 0.1081], ["F", "4d", 0.1568, 0.7725, 0.25]], "relaxed_in": "r²SCAN", "starting_structure": "a calculated one from the Materials Project"}, "values": {"mean_charges_e": {"Pb": 1.38, "B": 2.4, "O": -1.47, "F": -0.81}, "charges_of_unlike_sites_e": {"O1": -1.22, "O2": -1.44, "O3": -1.51, "O4": -1.5, "O5": -1.52, "O6": -1.48}, "mean_basin_volumes_Å3": {"Pb": 25.2, "B": 1.7, "O": 15.3, "F": 20.1}}, "ground_state": {"method": "r²SCAN", "program": "our DFT code", "energy_above_hull_meV_per_atom": 2, "magnetic_order": "none"}, "notes_on_the_results": {"notes": ["The remaining notes are on the crystal's structure and ground state.", "The ground state's band edges weren't searched for again with spin–orbit coupling, so its gap with that may be too wide."]}, "run_times": {"this_property": ["Our DFT code, r²SCAN single point with Bader charges (80 atoms, 36 k-points): 2.4 min on 16 vCPUs (Intel Xeon)."]}}